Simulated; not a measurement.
{"formula": "Tl2TiO3", "space_group": "Pnma", "property": "Seebeck coefficient against doping and temperature", "of": {"carriers": "electrons"}, "method": {"name": "Boltzmann equation at a constant relaxation time, on HSE06's bands with spin–orbit coupling, as our own script fitted them to its levels and r²SCAN's", "program": "The DFT code and BoltzTraP2 26.3.1", "known_error": "In our only tests with gaps over 1 eV in r²SCAN, on three oxides and TiCoSb, whose gaps reach 2.2 eV, it fell short of all 14 measured coefficients, typically by a third. Our checks add no k-points between the lines that a note describes, so a value can occasionally be off by several times what they show, above all where many bands cross near an edge, as in a supercell."}, "notes": ["Each mass is that of one parabolic band with as many electrons and the same conductivity or Seebeck coefficient.", "The values without an axis are for grains of all orientations side by side.", "While one sign of carrier conducts, the coefficient depends on how the relaxation time changes with energy, and not on its length. The second set of values has scattering in proportion to the density of states, which in doped crystals missed measurements by more, nearly always falling short, and sometimes had the wrong sign.", "Doping only moves the Fermi level in the static crystal's bands, which is crude at 10²¹ per cm³. Phonon drag and polarons are left out, and whether the crystal can be so doped or so heated isn't calculated.", "The remaining notes are on the crystal's structure and ground state.", "The gap in r²SCAN is typically 20 to 30% too narrow, by our tests.", "With spin–orbit coupling a gap in r²SCAN is usually too narrow, so it needn't be nearer the real one than the gap without."], "structure": {"cell": {"a": 12.559, "b": 3.793, "c": 9.744}, "sites": [["Tl", "4c", 0.1019, 0.25, 0.1393], ["Tl", "4c", 0.1538, 0.25, 0.7628], ["Ti", "4c", 0.4037, 0.25, 0.9645], ["O", "4c", 0.0546, 0.25, 0.4617], ["O", "4c", 0.3036, 0.25, 0.0937], ["O", "4c", 0.3448, 0.25, 0.7938]], "relaxed_in": "r²SCAN", "starting_structure": "a calculated one from the Materials Project"}, "values": {"net_doping_per_cm3": [1e+18, 1e+19, 1e+20, 1e+21], "seebeck_coefficient_microvolt_per_K": {"300 K": [-389, -200, -69, -32], "600 K": [-494, -301, -146, -62], "900 K": [-576, -381, -209, -90]}, "seebeck_coefficient_with_scattering_by_density_of_states_microvolt_per_K": {"300 K": [-343, -158, -26, -6], "600 K": [-426, -232, -60, -8], "900 K": [-480, -284, -103, -13]}, "seebeck_coefficient_by_axis_microvolt_per_K": {"a": {"300 K": [-389, -200, -68, -25], "600 K": [-492, -298, -141, -51], "900 K": [-569, -373, -199, -73]}, "b": {"300 K": [-388, -199, -77, -44], "600 K": [-510, -317, -176, -83], "900 K": [-614, -419, -250, -117]}, "c": {"300 K": [-389, -200, -66, -27], "600 K": [-489, -295, -135, -51], "900 K": [-562, -366, -192, -74]}}, "conductivity_over_relaxation_time_1e18_per_ohm_m_s": {"300 K": [0.066, 0.66, 6.2, 45], "600 K": [0.063, 0.62, 5.9, 42], "900 K": [0.057, 0.57, 5.4, 39]}, "conductivity_over_relaxation_time_by_axis_1e18_per_ohm_m_s": {"a": {"300 K": [0.063, 0.63, 5.8, 39], "600 K": [0.06, 0.59, 5.5, 35], "900 K": [0.053, 0.53, 4.9, 32]}, "b": {"300 K": [0.04, 0.4, 3.8, 47], "600 K": [0.039, 0.39, 4.0, 46], "900 K": [0.041, 0.41, 4.2, 44]}, "c": {"300 K": [0.096, 0.95, 8.9, 50], "600 K": [0.09, 0.89, 8.1, 47], "900 K": [0.078, 0.77, 7.0, 43]}}, "fermi_level_above_the_conduction_band_bottom_eV": {"300 K": [-0.05, 0.02, 0.16, 0.43], "600 K": [-0.16, -0.04, 0.14, 0.42], "900 K": [-0.3, -0.12, 0.09, 0.4]}, "conductivity_mass_in_electron_masses": {"300 K": [0.43, 0.43, 0.46, 0.62], "600 K": [0.45, 0.45, 0.48, 0.66], "900 K": [0.49, 0.49, 0.53, 0.72]}, "seebeck_mass_in_electron_masses": {"300 K": [0.44, 0.45, 0.51, 1.1], "600 K": [0.5, 0.51, 0.63, 1.1], "900 K": [0.63, 0.64, 0.75, 1.1]}, "highest_power_factor_over_relaxation_time_1e10_W_per_m_K2_s": {"300 K": 6.7, "600 K": 20, "900 K": 35}, "doping_at_that_power_factor_per_cm3": {"300 K": 5e+20, "600 K": 5e+20, "900 K": 5e+20}, "seebeck_coefficient_at_that_power_factor_microvolt_per_K": {"300 K": -51, "600 K": -91, "900 K": -120}, "with_a_coefficient_of_at_least_100_microvolt_per_K": {"highest_power_factor_over_relaxation_time_1e10_W_per_m_K2_s": {"300 K": 3.0, "600 K": 20}, "doping_at_that_power_factor_per_cm3": {"300 K": 3e+19, "600 K": 4e+20}, "seebeck_coefficient_at_that_power_factor_microvolt_per_K": {"300 K": -130, "600 K": -101}}, "gap_of_these_bands_eV": 2.72}, "ground_state": {"method": "r²SCAN", "program": "dft", "energy_above_hull_meV_per_atom": 0, "magnetic_order": "none"}, "notes_on_the_results": {"notes": ["The bands are r²SCAN's, corrected by a fit to HSE06's own levels at 38 k-points. Near the edges the fit misses a point that is left out of it by about 3 meV, on average.", "The bands have a gap of 2.72 eV, against a gap of 2.26 eV in r²SCAN with spin–orbit coupling.", "The sums count the calculated bands' states within 1.2 eV of the band edges, with BoltzTraP2's limit on the Fermi function's argument (fd._FD_XMAX) set to 60. For the second set, our script finds the mean squared velocity at each energy in bins of 0.005 meV, on up to eight randomly shifted k-meshes.", "BoltzTraP2 interpolated the bands from 1,071 k-points that symmetry leaves distinct, and misses further points near the edges by about 1 meV. The crystal's lattice planes lie up to 12.6 Å apart, so each k-point near a band edge was put on a line of 16 across the zone, at right angles to those planes. As a check, the sums were repeated with lines of half as many, and with a Fourier series that is smoother from one line to the next, each time with other random shifts. That changes the given tables of Seebeck coefficients and conductivities by 3% or less, with a coefficient's size taken as at least 86 μV/K and at most 500.", "The highest power factor is sought among the dopings of 10¹⁷ to 10²¹ per cm³ that give the coefficient the carriers' own sign, and leave the Fermi level within 0.5 eV of the gap. At 300 and 600 K its coefficient is under 100 μV/K in size, so the carriers' own conduction of heat would leave a poor thermoelectric."]}, "run_times": {"this_property": ["r²SCAN+SOC single point with band energies, 8 runs (24 atoms, 20 k-points): from 13 s (bands at 4 k-points) to 58 s (bands at 62 k-points) on 16 vCPUs, summing to 4.7 min.", "Gaussian-process model of a hybrid's correction to the bands, 3 runs: 1 to 2 s each on 4 vCPUs (Intel Xeon), summing to 4 s.", "HSE06+SOC single point with band energies, 5 runs (24 atoms, 12 k-points, bands at 6 k-points, light settings): 73 s to 2.2 min each on 32 vCPUs, summing to 7.9 min.", "r²SCAN+SOC single point with band energies, 13 runs (24 atoms, 20 k-points): from 50 s (bands at 64 k-points) to 3.4 min (bands at 63 k-points) on 16 vCPUs (Intel Xeon), summing to 26 min.", "BoltzTraP2, band interpolation and Boltzmann transport, 3 runs (24 atoms, 14 bands): from 13 s to 24 s (both of those: 1,071 irreducible k-points) on 4 vCPUs (AMD EPYC), summing to 57 s.", "Together these used 12 vCPU-hours."]}}